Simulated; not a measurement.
{"material": "amorphous Hf₀.₈Ca₀.₂O₁.₈ on GaN", "family": "amorphous insulators on GaN and silicon carbide", "design": {"channel": "GaN", "host": "Hf", "guest": "Ca", "share": 0.2, "nitrogen": 0}, "what": "one cell of amorphous Hf₀.₈Ca₀.₂O₁.₈", "formula": "Ca7Hf28O63", "method": "Quenched from the melt with the learned potential PET-MAD, which also gave the vibrations, and relaxed with its cell in r²SCAN (our DFT code). The gap with vibrations is from one snapshot, so its difference from the gap at rest is noisy. A gap is at Γ. It passes over one filled level for every 20 anions, and up to as many empty ones that are spread over fewer than ten atoms. The optical permittivity is from r²SCAN in VASP.", "check_against_measurements": {"summary": "Barriers for holes were compared with 18 photoemission values from three groups, mostly of simple oxides on GaN. A change of insulator within one group's values was 0.63 eV off, against 1.03 eV for predicting no change, but among the metal oxides alone it was hardly better than predicting no change. Barriers for electrons failed the same check (1.6 eV off, no better than no change), and oxynitrides, the interface's own dipole and the other properties are unchecked.", "properties": {"barrier for holes": {"bar": "missed, with an error in a change of 0.63 eV, where 0.5 was allowed and predicting no change gives 1.03", "least_change_taken_as_resolved": "0.65 eV"}}, "failed": {"barrier for electrons": "an error in a change of 1.63 eV, against a bar of 0.50 and 1.60 for predicting no change"}}, "caveats": ["The hybrid's gaps of these glasses can miss those of real films by about 2 eV either way. Silica's is 9.9 eV against a measured 8.9 (Afanas'ev and Stesmans, 2000), and MgO's barriers on GaN are 2.3 eV for holes and 0.1 for electrons, against a measured 1.2 and 2.8 (Supardan and colleagues, 2019)."], "caution": "Some of these results are doubtful; see the notes after them.", "quench_ps": 13.8, "partly_crystallised": false, "density_g_cm3": 7.46, "optical_permittivity_zz": 3.686, "gap_ev": {"r2scan": 4.472, "hse06": 5.474, "dielectric_dependent_pbe0": 6.417, "dielectric_dependent_pbe0_with_vibrations": 6.306}, "cations": {"Ca": {"anions_around": 6.429, "median_bond_angstrom": 2.386}, "Hf": {"anions_around": 6.071, "median_bond_angstrom": 2.094}}, "largest_force_left_ev_angstrom": 0.051, "structure_from_learned_potential": {"lattice_angstrom": [[11.103, 0.0, 0.0], [0.0, 11.103, 0.0], [0.0, 0.0, 11.103]], "sites_fractional": [["Ca", 0.5466, 0.8962, 0.2911], ["O", 0.7339, 0.1766, 0.4649], ["O", 0.6493, 0.2894, 0.0346], ["O", 0.4432, 0.5243, 0.9934], ["Hf", 0.8748, 0.6721, 0.5587], ["Hf", 0.3358, 0.2216, 0.6256], ["Hf", 0.107, 0.1984, 0.4287], ["Hf", 0.8268, 0.6331, 0.8809], ["O", 0.8783, 0.5989, 0.0601], ["O", 0.3493, 0.8104, 0.3867], ["O", 0.431, 0.7679, 0.913], ["Hf", 0.3757, 0.8992, 0.0416], ["O", 0.5254, 0.1887, 0.8108], ["O", 0.7737, 0.0411, 0.6475], ["O", 0.7415, 0.9575, 0.2757], ["Hf", 0.8847, 0.4025, 0.3869], ["Hf", 0.6172, 0.311, 0.4127], ["O", 0.7833, 0.765, 0.7108], ["Ca", 0.4141, 0.5458, 0.7976], ["Hf", 0.7817, 0.999, 0.4383], ["O", 0.4747, 0.7257, 0.6444], ["O", 0.9208, 0.2883, 0.0665], ["O", 0.741, 0.3727, 0.278], ["O", 0.1216, 0.6143, 0.0666], ["Hf", 0.709, 0.4456, 0.7217], ["Ca", 0.8326, 0.9337, 0.0996], ["O", 0.008, 0.0469, 0.1736], ["O", 0.5163, 0.269, 0.2626], ["Hf", 0.3803, 0.1514, 0.2149], ["Ca", 0.8208, 0.9295, 0.8165], ["Ca", 0.3121, 0.6217, 0.1293], ["O", 0.5393, 0.4726, 0.6588], ["O", 0.0532, 0.7148, 0.5632], ["O", 0.5072, 0.2444, 0.5535], ["Hf", 0.5733, 0.6769, 0.9971], ["Hf", 0.0934, 0.043, 0.841], ["O", 0.0208, 0.9487, 0.7062], ["Hf", 0.5718, 0.1266, 0.9822], ["O", 0.8007, 0.4418, 0.8992], ["O", 0.9828, 0.9465, 0.9479], ["Hf", 0.0583, 0.2114, 0.1435], ["O", 0.8782, 0.8505, 0.4921], ["O", 0.912, 0.5797, 0.4096], ["O", 0.8505, 0.5477, 0.6933], ["O", 0.3249, 0.3375, 0.7706], ["Hf", 0.8091, 0.4367, 0.1005], ["Hf", 0.3172, 0.2093, 0.8988], ["O", 0.9836, 0.2547, 0.3065], ["O", 0.154, 0.1852, 0.9766], ["O", 0.2108, 0.1087, 0.5513], ["O", 0.2478, 0.3196, 0.4919], ["O", 0.6432, 0.5335, 0.1096], ["Hf", 0.3218, 0.9736, 0.4745], ["O", 0.4255, 0.0569, 0.3562], ["Hf", 0.5971, 0.1099, 0.6631], ["Hf", 0.6294, 0.8181, 0.6351], ["O", 0.7372, 0.2648, 0.7147], ["O", 0.9851, 0.3107, 0.526], ["O", 0.0937, 0.7735, 0.334], ["O", 0.5048, 0.0258, 0.1272], ["O", 0.6756, 0.6763, 0.5116], ["O", 0.729, 0.7704, 0.9685], ["O", 0.6355, 0.5893, 0.8379], ["O", 0.1523, 0.9971, 0.383], ["O", 0.9506, 0.4635, 0.2222], ["Hf", 0.8809, 0.1914, 0.6225], ["O", 0.4972, 0.4596, 0.4008], ["Hf", 0.5173, 0.3999, 0.1129], ["Ca", 0.8245, 0.2352, 0.9055], ["O", 0.7311, 0.0567, 0.9579], ["Hf", 0.0481, 0.908, 0.5418], ["O", 0.5861, 0.9467, 0.7527], ["Hf", 0.0835, 0.7821, 0.9733], ["O", 0.9692, 0.1707, 0.7757], ["O", 0.1852, 0.5649, 0.3221], ["O", 0.6204, 0.9345, 0.4958], ["Hf", 0.2138, 0.705, 0.4575], ["O", 0.2151, 0.2363, 0.2677], ["O", 0.207, 0.8944, 0.8923], ["Hf", 0.0207, 0.6295, 0.2101], ["O", 0.2313, 0.8084, 0.1099], ["O", 0.7355, 0.4158, 0.5157], ["O", 0.9856, 0.7062, 0.8514], ["O", 0.9916, 0.8039, 0.1362], ["O", 0.266, 0.0228, 0.1493], ["O", 0.25, 0.1108, 0.7651], ["O", 0.4157, 0.2481, 0.0484], ["Ca", 0.3687, 0.9004, 0.7593], ["O", 0.9612, 0.0756, 0.4921], ["O", 0.3298, 0.5724, 0.5091], ["Hf", 0.3113, 0.442, 0.3728], ["O", 0.4879, 0.7735, 0.1344], ["O", 0.3642, 0.4449, 0.204], ["Hf", 0.5211, 0.5854, 0.5286], ["O", 0.2279, 0.8535, 0.5805], ["O", 0.4046, 0.0389, 0.9261], ["Hf", 0.1266, 0.9166, 0.2196], ["O", 0.4225, 0.0446, 0.6126]]}, "structure_after_r2scan": {"lattice_angstrom": [[10.824, -0.058, 0.176], [-0.058, 11.232, 0.285], [0.176, 0.285, 11.52]], "sites_fractional": [["Ca", 0.5503, 0.8863, 0.2929], ["O", 0.6873, 0.1556, 0.4742], ["O", 0.6544, 0.2973, 0.0461], ["O", 0.4652, 0.5338, 0.9993], ["Hf", 0.8754, 0.6735, 0.544], ["Hf", 0.3287, 0.2217, 0.6208], ["Hf", 0.1146, 0.1898, 0.4084], ["Hf", 0.8145, 0.606, 0.833], ["O", 0.789, 0.5686, 0.0125], ["O", 0.3636, 0.8158, 0.4008], ["O", 0.4064, 0.7731, 0.9272], ["Hf", 0.3924, 0.8903, 0.0517], ["O", 0.5342, 0.1865, 0.8121], ["O", 0.774, 0.0205, 0.638], ["O", 0.7405, 0.9704, 0.2803], ["Hf", 0.8946, 0.3987, 0.3856], ["Hf", 0.6083, 0.3051, 0.4075], ["O", 0.7973, 0.7563, 0.7007], ["Ca", 0.4537, 0.6087, 0.8197], ["Hf", 0.7741, 0.001, 0.4362], ["O", 0.4758, 0.7282, 0.6477], ["O", 0.9268, 0.3044, 0.0631], ["O", 0.7551, 0.3352, 0.2887], ["O", 0.1047, 0.6168, 0.0847], ["Hf", 0.7146, 0.4081, 0.6754], ["Ca", 0.8318, 0.9573, 0.1098], ["O", 0.0138, 0.0564, 0.1774], ["O", 0.4997, 0.2803, 0.2682], ["Hf", 0.3927, 0.1403, 0.2107], ["Ca", 0.778, 0.9008, 0.8532], ["Ca", 0.3121, 0.6276, 0.1054], ["O", 0.5531, 0.4933, 0.6766], ["O", 0.0534, 0.7219, 0.5654], ["O", 0.5078, 0.2653, 0.5697], ["Hf", 0.6227, 0.6685, 0.0402], ["Hf", 0.0861, 0.0323, 0.8374], ["O", 0.0128, 0.9848, 0.6834], ["Hf", 0.5788, 0.138, 0.9816], ["O", 0.7646, 0.4265, 0.8382], ["O", 0.9656, 0.9398, 0.9477], ["Hf", 0.0689, 0.217, 0.1322], ["O", 0.8767, 0.8511, 0.4834], ["O", 0.9378, 0.5729, 0.4154], ["O", 0.8488, 0.5363, 0.6634], ["O", 0.3145, 0.3185, 0.76], ["Hf", 0.7924, 0.4221, 0.1217], ["Hf", 0.3229, 0.1961, 0.8899], ["O", 0.012, 0.2901, 0.2916], ["O", 0.1556, 0.1695, 0.9752], ["O", 0.2053, 0.1088, 0.5463], ["O", 0.2532, 0.3145, 0.4675], ["O", 0.6279, 0.5132, 0.1654], ["Hf", 0.3324, 0.9787, 0.4783], ["O", 0.4397, 0.0567, 0.3549], ["Hf", 0.6044, 0.1109, 0.6583], ["Hf", 0.6371, 0.8192, 0.6344], ["O", 0.7563, 0.235, 0.6936], ["O", 0.9801, 0.287, 0.5155], ["O", 0.1001, 0.786, 0.3454], ["O", 0.5239, 0.0303, 0.1253], ["O", 0.6778, 0.6758, 0.5109], ["O", 0.7182, 0.8154, 0.0336], ["O", 0.6433, 0.6716, 0.8621], ["O", 0.1633, 0.999, 0.3805], ["O", 0.9146, 0.5016, 0.2214], ["Hf", 0.9116, 0.1494, 0.6318], ["O", 0.5024, 0.4668, 0.4122], ["Hf", 0.5, 0.3997, 0.1125], ["Ca", 0.8393, 0.2519, 0.8977], ["O", 0.7405, 0.0749, 0.9494], ["Hf", 0.0486, 0.9121, 0.5326], ["O", 0.5841, 0.9407, 0.7472], ["Hf", 0.0631, 0.7789, 0.9824], ["O", 0.9847, 0.1794, 0.7827], ["O", 0.1918, 0.5826, 0.3289], ["O", 0.6139, 0.9161, 0.4901], ["Hf", 0.2205, 0.7127, 0.4648], ["O", 0.2198, 0.2104, 0.2473], ["O", 0.1765, 0.8756, 0.8687], ["Hf", 0.0317, 0.6408, 0.2407], ["O", 0.2204, 0.8158, 0.0977], ["O", 0.7379, 0.4053, 0.4966], ["O", 0.9651, 0.6919, 0.8746], ["O", 0.9847, 0.8045, 0.1552], ["O", 0.2876, 0.0021, 0.1649], ["O", 0.2542, 0.0957, 0.7665], ["O", 0.4116, 0.246, 0.0434], ["Ca", 0.3649, 0.9076, 0.7711], ["O", 0.9583, 0.0711, 0.4668], ["O", 0.3266, 0.5739, 0.5127], ["Hf", 0.3204, 0.4556, 0.3737], ["O", 0.4868, 0.7612, 0.1466], ["O", 0.3499, 0.4552, 0.2039], ["Hf", 0.5173, 0.5898, 0.5382], ["O", 0.2267, 0.8592, 0.5783], ["O", 0.4101, 0.033, 0.9342], ["Hf", 0.1288, 0.9192, 0.2206], ["O", 0.4262, 0.0543, 0.6087]]}, "notes_on_the_results": {"known_limit": "Against 12 measured cases on GaN and SiC, ten of this method's conduction edges were within about 0.8 eV, as often high as low. MgO's was about 3 eV too low, and that of an oxide of Al and Ti 1.5 eV too high. So a change in the barrier for electrons between insulators was no better than predicting none. "}, "run_times": ["r²SCAN and HSE06 on the channel's crystal in our DFT code (4 atoms): 11 s on 16 vCPUs (Intel Xeon).", "melt, quench and vibrations of the glass with PET-MAD, 6 runs (98 atoms): 2,226 to 2,984 s each on 4 vCPUs (AMD EPYC).", "r²SCAN relaxation of the glass in our DFT code, 6 runs (98 atoms): 132 to 1,008 s each on 16 vCPUs (AMD EPYC, Intel Xeon).", "levels of the glass in our DFT code, once with HSE06 and twice with dielectric-dependent PBE0, 6 runs (98 atoms): 414 to 530 s each on 16 vCPUs (AMD EPYC).", "melt and quench of the insulator on the channel with PET-MAD, 10 runs (289 atoms): 1,021 to 2,024 s each on 16 vCPUs (AMD EPYC, Intel Xeon).", "r²SCAN relaxation of the stack in our DFT code, 10 runs (379 atoms): 470 to 674 s each on 16 vCPUs (AMD EPYC, Intel Xeon)."]}